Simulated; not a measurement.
{"formula": "TlBeScS3", "space_group": "Cmcm", "property": "Bader charges", "method": {"name": "r²SCAN, with Bader's analysis of the density", "program": "our DFT code", "known_error": "In our tests on over 100 crystals, our DFT code's and VASP's mean charges of an element differed by 0.01 e in the median, and by about 0.3 e at most, in perchlorates, where our DFT code's match a calculation with all the electrons."}, "notes": ["Sites are numbered by element in the order of the structure's list, and are given only where an element's atoms differ by 0.05 e or more.", "A Bader charge is not an oxidation state: in a salt it's usually smaller, and in an alloy it also counts how the atoms share the space.", "Our own script averages the atoms' charges, and gives any maximum of the density on a bond between two like atoms of a non-metal or metalloid to those atoms.", "The values leave out spin–orbit coupling.", "The remaining notes are on the crystal's structure and ground state.", "The gap in r²SCAN is typically 20 to 30% too narrow, by our tests."], "values": {"mean_charges_e": {"Tl": 0.69, "Be": 1.67, "Sc": 1.87, "S": -1.41}, "charges_of_unlike_sites_e": {"S1": -1.47, "S2": -1.38}, "mean_basin_volumes_Å3": {"Tl": 29.6, "Be": 2.1, "Sc": 9.9, "S": 29.4}}, "structure": {"cell": {"a": 3.669, "b": 14.32, "c": 9.867}, "sites": [["Tl", "4c", 0, 0.2538, 0.25], ["Be", "4c", 0, 0.5367, 0.25], ["Sc", "4a", 0, 0, 0], ["S", "4c", 0, 0.9482, 0.25], ["S", "8f", 0, 0.3848, 0.5713]], "relaxed_in": "r²SCAN", "starting_structure": "a calculated one from the Open Quantum Materials Database"}, "ground_state": {"method": "r²SCAN", "program": "our DFT code", "energy_above_hull_meV_per_atom": 37, "magnetic_order": "none"}, "run_times": {"this_property": ["Our DFT code, r²SCAN single point with Bader charges (12 atoms, 144 k-points): 28 s on 4 vCPUs (Intel Xeon)."]}}